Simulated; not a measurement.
{"formula": "Ba2PdF6", "space_group": "Cmce", "property": "surface energy and band edges", "of": {"face": "(1 0 1)", "termination": "F, with Ba at 0.47 Å, F at 0.96 Å and PdF2 at 1.40 Å beneath it as cut"}, "method": {"name": "r²SCAN on a slab", "program": "dft"}, "notes": ["The cut parts a slightly buckled plane of atoms, and a face that ends in the whole plane can have very different values.", "The cut breaks 14.2 Ba–F (2.65 to 2.69 Å) bonds per nm², for the two new faces together.", "The slab is bare and stoichiometric. A learned potential (PET-OMat) chose its cut and starting positions, from which r²SCAN relaxed it.", "The remaining notes are on the crystal's structure and ground state.", "In our tests on compounds of Rh, Ir, Pd, Pt or Au with oxygen or a halogen, the gap in r²SCAN was typically 30 to 50% narrower than HSE06's, which may itself be too wide."], "caution": "Some of these results are doubtful; see the notes after them.", "values": {"surface_energy_J_per_m2": null, "ionisation_energy_eV": null, "electron_affinity_eV": null}, "structure": {"cell": {"a": 17.09, "b": 6.199, "c": 6.193}, "sites": [["Ba", "8d", 0.3396, 0, 0], ["Pd", "4a", 0, 0, 0], ["F", "8e", 0.25, 0.244, 0.25], ["F", "16g", 0.0825, 0.1581, 0.8416]], "relaxed_in": "r²SCAN", "starting_structure": "a measured one from the Crystallography Open Database", "slab": {"atoms": 72, "thickness_A": 11.6, "surface_cell": {"a": 6.2, "b": 18.18, "gamma": 90.0}}}, "ground_state": {"method": "r²SCAN", "program": "dft", "energy_above_hull_meV_per_atom": 0, "magnetic_order": "none"}, "notes_on_the_results": {"notes": ["More than 3.5 Å below the face, neighbouring atoms move 0.8 Å against each other as the slab relaxes, so it may no longer be a piece of this crystal. So its figures are unreliable, and none is given as a value."], "on_the_method": {"known_error": "None applies, since it gives no value."}}, "run_times": {"this_property": ["The learned potential PET-OMat, first guess at the structure, which DFT may not use (18 atoms): 9 s on 4 vCPUs (Intel Xeon).", "The learned potential PET-OMat, screening and relaxations of candidate slabs, 3 runs (at most 128 atoms): from 65 s (1 face) to 6.0 min (13 faces) on 16 vCPUs (Intel Xeon), summing to 8.4 min.", "r²SCAN relaxation in a fixed cell, 4 runs (cell with vacuum): from 19 s (36 atoms, 9 k-points, 5 steps) to 68 s (72 atoms, 3 k-points, 12 steps) on 16 vCPUs (AMD EPYC), summing to 2.9 min.", "r²SCAN single point, 5 runs: from 17 s (18 atoms, 72 k-points) to 52 s (72 atoms, 8 k-points, cell with vacuum) on 16 vCPUs (AMD EPYC), summing to 2.6 min.", "r²SCAN single point, 3 runs: from 16 s (18 atoms, 48 k-points) to 27 s (36 atoms, 4 k-points, cell with vacuum) on 4 vCPUs (AMD EPYC), summing to 61 s.", "r²SCAN single point with band energies (54 atoms, 16 k-points, bands at 16 k-points, cell with vacuum): 55 s on 16 vCPUs (AMD EPYC).", "r²SCAN single point with band energies, 2 runs (18 atoms, bands at 1 k-point): 12 s (24 k-points) and 13 s (36 k-points) on 4 vCPUs (AMD EPYC).", "HSE06 single point with band energies (18 atoms, 36 k-points, bands at 1 k-point): 22 s on 16 vCPUs (AMD EPYC).", "HSE06 single point (36 atoms, 4 k-points, cell with vacuum): 4.4 min on 16 vCPUs (AMD EPYC).", "Together these used 5.3 vCPU-hours.", "These runs were for 3 cuts of its faces together."]}}